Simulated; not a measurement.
{"material": "ReO3", "space_group": "Pm-3m (221)", "method": "Plane-wave PAW DFT in our DFT code, on a perfect, fully ordered crystal, which may really be disordered, or stable only at another pressure or temperature. The main method, r²SCAN, relaxed it at 0 K within its space group, and searched its primitive cell for a lower electronic or magnetic state. Its Fermi surface is in r²SCAN, PBEsol, LAK (the meta-GGA of Lebeda, Aschebrock and Kümmel), HSE06 and r²SCAN with spin–orbit coupling, all from that structure and any moments, with no further search. Spin–orbit coupling is left out unless it's named. The interpolated bands were cut into sheets at a row of energies, for a thermal mean at 295 K, and Chambers's formula was summed over the electrons' semiclassical orbits on them, without magnetic breakdown. Except in any section on phonons, the scattering isn't calculated. Every state is assumed to have either the same mean free path λ or the same relaxation time, whose size then cancels from the weak-field Hall coefficient.", "definitions": "The Hall tensor R is that of E = (R B) × J, and is negative for electrons. Its mean is a third of its trace. The Hall density is 1/|eR|, from that mean, and counts the carriers only for a single round pocket. ρλ is the resistivity times an equal path, and its mean is that of the mean conductivity. The Hall mobility is the size of the mean R over the mean resistivity, so in an anisotropic metal it mixes directions. It's left out where the anisotropy is extreme, or puts it above the mobility for every choice of axes. The ballistic conductance is per area of the named plane. x lies along a, y in the plane of a and b, and z at right angles to both.", "tests": "Our tests, as shares of a Hall tensor's largest component (or of 0.5e-10 m³/C, if that is more), for assumed scattering: in the main method, finer meshes and sheets moved about 4,000 metals' tensors at 0 K by a median 0.3%, about one in 100 by over 10%, and the worst by 56%. Our own sum over the triangles stands in for the orbits where the usual sheets failed, where ρλ differs over tenfold between directions, or where the tensors at 0 and 295 K lie very far apart. In PBEsol, VASP with BoltzTraP2 repeated 131 cells of up to 8 atoms within a median 2.5% for equal paths and 5% for equal times, though a tenth were over about 20% off, and the worst 73%. The finer settings moved the mean transverse magnetoresistance at 100 T nm by a median 0.3% of itself and up to 20%, where it's over 0.001%. HSE06's k-mesh is twice as coarse as the others', and neither it nor the phonons' meshes were tested.", "lab_check": "Our Hall coefficients missed their lab check, which was fixed beforehand for equal paths. In 15 nonmagnetic compounds at room temperature, two of them silicides and none an aluminide, the main method's differed from the measured ones by a median 59%, with one sign wrong, and 5 of 14 elements' signs were wrong too. For equal times the compounds' differed by 57%, with no sign wrong. With the phonons' own scattering they differed by 39%, with no sign wrong, in the 14 that gave a value. Most of the measurements are of films or were read off figures, and three doubtful ones were left out. Other studies of three of our worst misses, which we looked for only afterwards, differ from those used by up to tenfold and lie nearer to ours, so these figures may overstate our errors up to twofold.", "doubts": ["Some of these results are doubtful; see the notes after them."], "with_the_phonons'_scattering": {"method": "The linearised Boltzmann equation was solved at 295 K, at each functional's own 0 K lattice and without spin–orbit coupling, with harmonic phonons and their couplings from density-functional perturbation theory. It leaves out thermal expansion, anharmonicity, defects and all other scattering. The mean free path is ρλ over the resistivity, averaged over three axes.", "by_method": {"r²SCAN": {"Hall_coefficient_1e-10_m3_C": -2.75, "resistivity_uohm_cm": 5.64, "mean_free_path_nm": 22.9, "Hall_mobility_cm2_V_s": 49.0, "cell_lengths_A": [3.746, 3.746, 3.746]}, "PBEsol": {"Hall_coefficient_1e-10_m3_C": -2.75, "resistivity_uohm_cm": 4.92, "mean_free_path_nm": 26.3, "Hall_mobility_cm2_V_s": 56.0, "cell_lengths_A": [3.746, 3.746, 3.746]}, "RPBE": {"Hall_coefficient_1e-10_m3_C": -2.81, "resistivity_uohm_cm": 6.16, "mean_free_path_nm": 21.5, "Hall_mobility_cm2_V_s": 46.0, "cell_lengths_A": [3.793, 3.793, 3.793]}}, "the_resistivity's_lab_check": "This method missed its lab check. At room temperature the main method differed from the measured phonon-limited resistivities of 10 compounds by a factor of 1.6 on average (7 too low). Studies of one compound can differ by 70%. It differed from 16 less certain values, most of which include defects' resistance, by a factor of 1.9 on average (15 too low)."}, "Hall_coefficient_at_295_K_for_assumed_scattering_1e-10_m3_C": {"r²SCAN": {"equal_mean_free_paths": -2.46, "equal_relaxation_times": -2.49}, "PBEsol": {"equal_mean_free_paths": -2.46, "equal_relaxation_times": -2.48}, "LAK": {"equal_mean_free_paths": -2.46, "equal_relaxation_times": -2.49}, "HSE06": {"equal_mean_free_paths": -2.46, "equal_relaxation_times": -2.51}, "r²SCAN with spin–orbit coupling": {"equal_mean_free_paths": -2.46, "equal_relaxation_times": -2.53}}, "its_mean_for_equal_paths": {"sign": "All 5 methods with a value have it negative, though they share that assumption.", "range_across_methods_1e-10_m3_C": 0.0, "as_percent_of_their_mean_size": 0.0}, "from_that_mean": {"r²SCAN": {"sign": "as of electrons", "Hall_density_1e22_per_cm3": 2.54, "Hall_density_per_atom": 0.333, "Hall_mobility_for_each_nm_of_path_cm2_V_s": 1.91}, "PBEsol": {"sign": "as of electrons", "Hall_density_1e22_per_cm3": 2.54, "Hall_density_per_atom": 0.334, "Hall_mobility_for_each_nm_of_path_cm2_V_s": 1.9}, "LAK": {"sign": "as of electrons", "Hall_density_1e22_per_cm3": 2.54, "Hall_density_per_atom": 0.333, "Hall_mobility_for_each_nm_of_path_cm2_V_s": 1.91}, "HSE06": {"sign": "as of electrons", "Hall_density_1e22_per_cm3": 2.53, "Hall_density_per_atom": 0.333, "Hall_mobility_for_each_nm_of_path_cm2_V_s": 1.91}, "r²SCAN with spin–orbit coupling": {"sign": "as of electrons", "Hall_density_1e22_per_cm3": 2.53, "Hall_density_per_atom": 0.333, "Hall_mobility_for_each_nm_of_path_cm2_V_s": 1.84}}, "by_band_in_r²SCAN_for_equal_paths": {"about": "The bands near the Fermi level, upwards in energy, but for those with next to no part. Two that a screw axis sticks together on a face of the zone count as one.", "bands": [{"percent_of_the_conductivity": 59.1, "part_of_the_mean_Hall_coefficient_1e-10_m3_C": -0.573}, {"percent_of_the_conductivity": 23.0, "part_of_the_mean_Hall_coefficient_1e-10_m3_C": -1.01}, {"percent_of_the_conductivity": 17.9, "part_of_the_mean_Hall_coefficient_1e-10_m3_C": -0.876}]}, "magnetoresistance": {"about": "The rise of the resistivity in a field, in % and to no finer than 0.001, for equal paths. It depends only on the field times the path. A mean is over fields and currents along x, y and z. These values have no lab check.", "transverse_mean": {"r²SCAN": {"100 T nm": 0.36, "1000 T nm": 12.0}, "PBEsol": {"100 T nm": 0.35, "1000 T nm": 12.0}, "LAK": {"100 T nm": 0.35, "1000 T nm": 12.0}, "HSE06": {"100 T nm": 0.36, "1000 T nm": 12.0}, "r²SCAN with spin–orbit coupling": {"100 T nm": 0.23, "1000 T nm": 11.0}}, "longitudinal_mean": {"r²SCAN": {"100 T nm": 0.089, "1000 T nm": 1.9}, "PBEsol": {"100 T nm": 0.08, "1000 T nm": 1.8}, "LAK": {"100 T nm": 0.086, "1000 T nm": 1.9}, "HSE06": {"100 T nm": 0.098, "1000 T nm": 2.1}, "r²SCAN with spin–orbit coupling": {"100 T nm": 0.03, "1000 T nm": 0.91}}}, "Fermi_surface": {"r²SCAN": {"rho_lambda_1e-16_ohm_m2": 12.9, "mean_speed_1e5_m_s": 9.12, "ballistic_conductance_1e15_S_m2": {"(001)": 0.495, "(110)": 0.588, "(111)": 0.618}}, "PBEsol": {"rho_lambda_1e-16_ohm_m2": 12.9, "mean_speed_1e5_m_s": 8.99, "ballistic_conductance_1e15_S_m2": {"(001)": 0.494, "(110)": 0.587, "(111)": 0.619}}, "LAK": {"rho_lambda_1e-16_ohm_m2": 12.9, "mean_speed_1e5_m_s": 9.0, "ballistic_conductance_1e15_S_m2": {"(001)": 0.496, "(110)": 0.588, "(111)": 0.618}}, "HSE06": {"rho_lambda_1e-16_ohm_m2": 12.9, "mean_speed_1e5_m_s": 10.7, "ballistic_conductance_1e15_S_m2": {"(001)": 0.498, "(110)": 0.589, "(111)": 0.615}}, "r²SCAN with spin–orbit coupling": {"rho_lambda_1e-16_ohm_m2": 13.4, "mean_speed_1e5_m_s": 8.82, "ballistic_conductance_1e15_S_m2": {"(001)": 0.491, "(110)": 0.565, "(111)": 0.597}}}, "at_0_K": {"Hall_coefficient_1e-10_m3_C": {"r²SCAN": {"equal_mean_free_paths": -2.46, "equal_relaxation_times": -2.49}}, "largest_change_of_a_component_with_finer_meshes_and_sheets_in_r²SCAN": {"equal_mean_free_paths": {"1e-10_m3_C": 0.001, "percent_of_the_largest_component": 0.1}, "equal_relaxation_times": {"1e-10_m3_C": 0.001, "percent_of_the_largest_component": 0.0}}}, "copper_calculated_likewise": {"Hall_coefficient_at_295_K_1e-10_m3_C": {"with_the_phonons'_scattering": {"r²SCAN": -0.399, "PBEsol": -0.389, "RPBE": -0.477}, "equal_mean_free_paths": {"r²SCAN": -0.357, "PBEsol": -0.358, "LAK": -0.35, "HSE06": -0.375}, "equal_relaxation_times": {"r²SCAN": -0.452, "PBEsol": -0.453, "LAK": -0.444, "HSE06": -0.472}}, "transverse_magnetoresistance_at_100_T_nm_percent": {"r²SCAN": 0.027, "PBEsol": 0.027, "LAK": 0.027, "HSE06": 0.028}}, "structure_in_r²SCAN": {"conventional_cell": {"lengths_A": [3.7459, 3.7459, 3.7459], "angles_deg": [90.0, 90.0, 90.0]}, "primitive_vectors_A": [[3.7459, 0.0, 0.0], [0.0, 3.7459, 0.0], [0.0, 0.0, 3.7459]], "fractional_sites": [["Re", 0.0, 0.0, 0.0], ["O", 0.5, 0.0, 0.0], ["O", 0.0, 0.5, 0.0], ["O", 0.0, 0.0, 0.5]]}, "notes_on_the_results": {"doubts": ["In HSE06 the program warned of a possible lower state, with a gap or unpaired spins, though true metals can get that warning too. None was searched for."]}, "run_times": ["r²SCAN relaxation of the crystal, with a search for lower electronic states, in our DFT code (4 atoms): 35 s on 16 vCPUs (AMD EPYC).", "r²SCAN Fermi sheets at 295 K, with their orbits in a magnetic field, in our DFT code (4 atoms): 60 s on 16 vCPUs (Intel Xeon).", "r²SCAN Fermi sheets at 0 K, with their orbits in a magnetic field, in our DFT code, 2 runs (4 atoms): 16 to 30 s each on 16 vCPUs (Intel Xeon).", "PBEsol Fermi sheets at 295 K, with their orbits in a magnetic field, in our DFT code (4 atoms): 42 s on 16 vCPUs (Intel Xeon).", "LAK Fermi sheets at 295 K, with their orbits in a magnetic field, in our DFT code (4 atoms): 82 s on 16 vCPUs (Intel Xeon).", "HSE06 Fermi sheets at 295 K, with their orbits in a magnetic field, in our DFT code (4 atoms): 28 s on 16 vCPUs (AMD EPYC).", "r²SCAN with spin–orbit coupling Fermi sheets at 295 K, with their orbits in a magnetic field, in our DFT code (4 atoms): 52 s on 16 vCPUs (Intel Xeon).", "r²SCAN phonons and their Hall coefficient, in our DFT code (4 atoms): 2,289 s on 32 vCPUs (Intel Xeon).", "PBEsol relaxation of the crystal, with a search for lower electronic states, in our DFT code (4 atoms): 25 s on 32 vCPUs (Intel Xeon).", "PBEsol phonons and their Hall coefficient, in our DFT code (4 atoms): 298 s on 32 vCPUs (Intel Xeon).", "RPBE relaxation of the crystal, with a search for lower electronic states, in our DFT code (4 atoms): 54 s on 32 vCPUs (Intel Xeon).", "RPBE phonons and their Hall coefficient, in our DFT code (4 atoms): 210 s on 32 vCPUs (AMD EPYC)."]}